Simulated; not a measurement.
{"series": "Loss of Br from WBrₙ as a radical, in the gas", "what_changes": "the number of ligands, n", "about": "These values are gathered from the members' own records, and the series may have further members that aren't given here. A pair of members is compared in the methods that have both. The methods disagree on it if two put it in opposite orders, each by more than any stated margin, and it's otherwise too close to tell if one is within that margin. Signs are counted likewise. A percentage is null where the mean size is within the margin. Agreement between methods doesn't show that they're right.", "quantities": [{"quantity": "the reaction's enthalpy at 298 K, in kJ/mol", "methods_and_checks": ["Single points, in Gaussian bases, on PBE0-D3(BJ) structures, with shared vibrational and spin–orbit terms. CCSD(T) is in a triple-zeta basis, with MP2's correction to quadruple zeta. A member may never have been made. The check that follows covers only the members that are marked as within it. On 30 measured transition metals' bond enthalpies (nearly all to F, Cl or methyl, and none of them to Zr or Hf), ωB97M-V is off by a mean of 18 kJ/mol (4.8%), and passes the marks that were set beforehand."], "members": [{"member": "WBr6", "note": "It's within the check. ωB97M-V's reaction energy is 34 kJ/mol below CCSD(T)'s 149 (both electronic), so the main value is unsure. WBr5 has a degenerate ground state, whose spin–orbit lowering (about 14 kJ/mol to first order) is treated only roughly, and may be missed in part or wholly. Every method shares that error.", "ωB97M-V": 88.9, "PBE0-D3(BJ)": 137.0, "r²SCAN-D4": 161.9, "ωB97M(2)": 131.9, "CCSD(T)": 122.5}, {"member": "WBr5", "note": "It's within the check. WBr5 has a degenerate ground state, whose spin–orbit lowering (about 14 kJ/mol to first order) is treated only roughly, and may be missed in part or wholly. Every method shares that error.", "ωB97M-V": 171.1, "PBE0-D3(BJ)": 197.9, "r²SCAN-D4": 207.2, "ωB97M(2)": 203.5, "CCSD(T)": 193.2}, {"member": "WBr4", "note": "It's within the check.", "ωB97M-V": 295.6, "PBE0-D3(BJ)": 313.0, "r²SCAN-D4": 330.3, "ωB97M(2)": 317.2, "CCSD(T)": 307.7}, {"member": "WBr3", "note": "It's within the check. In ωB97M-V the triplet of WBr2 is only 19 kJ/mol higher, which is too little to be sure of its spin.", "ωB97M-V": 354.2, "PBE0-D3(BJ)": 363.6, "r²SCAN-D4": 370.9, "ωB97M(2)": 367.7, "CCSD(T)": 361.2}, {"member": "WBr2", "note": "It's within the check. In ωB97M-V the triplet of WBr2 is only 19 kJ/mol higher, which is too little to be sure of its spin.", "ωB97M-V": 368.1, "PBE0-D3(BJ)": 372.9, "r²SCAN-D4": 378.2, "ωB97M(2)": 383.7, "CCSD(T)": 376.0}, {"member": "WBr", "note": "It's within the check. In ωB97M-V the quintet of W is only 12 kJ/mol higher, which is too little to be sure of its spin.", "ωB97M-V": 342.3, "PBE0-D3(BJ)": 343.1, "r²SCAN-D4": 348.2, "ωB97M(2)": 357.6, "CCSD(T)": 342.6}], "agreement": {"margin": 4.0, "all methods": {"on_each_member's_sign": {"agree": 6, "disagree": 0}, "on_each_pair's_order": {"agree": 15, "disagree": 0}}, "PBE0-D3(BJ) against ωB97M-V": {"on_each_member's_sign": {"agree": 6, "disagree": 0}, "on_each_pair's_order": {"agree": 15, "disagree": 0}, "mean_difference": 17.9, "mean_absolute_difference_as_percent_of_the_mean_size": 6.6, "mean_absolute_difference_in_changes_between_members_as_percent_of_their_mean_size": 15.6}, "r²SCAN-D4 against ωB97M-V": {"on_each_member's_sign": {"agree": 6, "disagree": 0}, "on_each_pair's_order": {"agree": 15, "disagree": 0}, "mean_difference": 29.4, "mean_absolute_difference_as_percent_of_the_mean_size": 10.9, "mean_absolute_difference_in_changes_between_members_as_percent_of_their_mean_size": 21.7}, "ωB97M(2) against ωB97M-V": {"on_each_member's_sign": {"agree": 6, "disagree": 0}, "on_each_pair's_order": {"agree": 15, "disagree": 0}, "mean_difference": 23.6, "mean_absolute_difference_as_percent_of_the_mean_size": 8.7, "mean_absolute_difference_in_changes_between_members_as_percent_of_their_mean_size": 10.3}, "CCSD(T) against ωB97M-V": {"on_each_member's_sign": {"agree": 6, "disagree": 0}, "on_each_pair's_order": {"agree": 15, "disagree": 0}, "mean_difference": 13.8, "mean_absolute_difference_as_percent_of_the_mean_size": 5.1, "mean_absolute_difference_in_changes_between_members_as_percent_of_their_mean_size": 10.8}}}, {"quantity": "the length of the bond that breaks, in Å", "methods_and_checks": ["Relaxed in PBE0-D3(BJ), in the DFT code. On 33 measured gas-phase bond lengths, PBE0-D3(BJ) is off by a mean of 0.009 Å (0.5%), and passes the marks that were set beforehand."], "members": [{"member": "WBr6", "PBE0-D3(BJ)": 2.446}, {"member": "WBr5", "PBE0-D3(BJ)": 2.453}, {"member": "WBr4", "PBE0-D3(BJ)": 2.379}, {"member": "WBr3", "PBE0-D3(BJ)": 2.38}, {"member": "WBr2", "PBE0-D3(BJ)": 2.399}, {"member": "WBr", "PBE0-D3(BJ)": 2.409}]}]}